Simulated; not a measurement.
{"formula": "SrPt3Au9", "space_group": "C2/m", "property": "optical response and colour of a metal", "method": {"name": "r²SCAN", "program": "dft", "known_error": "In our tests on 21 metals, its reflectance near 633 nm missed the measured one by 4 percentage points in the median, but by 19 to 28 in copper, TiN and AuAl₂, and in an earlier test by 38 in VN."}, "notes": ["The spectrum is that of independent particles, without local fields or spin–orbit coupling. The free electrons' damping isn't calculated, but taken as 0.1 eV. The transitions between bands are smeared by 0.1 eV, and their lifetimes, which would smooth peaks and dips, are left out.", "A reflectance is a flat surface's at normal incidence, and the colour is that of its mirror reflection in daylight. They and ε are means over polarisations. The film is free-standing and has that mean ε, and the sunlight is AM1.5G. The sphere is far smaller than the wavelength, and a value for a range is a mean over photon energy.", "r²SCAN puts the filled d bands of Au too high, so any transitions from them begin too low, in a true metal by some tenths of an eV.", "The lowest plasmon is taken as the first energy at which ε₁ rises through zero with an ε₂ under 2, or under 5 if that zero is sharp."], "structure": {"cell": {"a": 5.67, "b": 13.194, "c": 7.06, "beta": 112.36}, "sites": [["Sr", "2a", 0, 0, 0], ["Pt", "2c", 0, 0, 0.5], ["Pt", "4e", 0.25, 0.25, 0], ["Au", "2d", 0, 0.5, 0.5], ["Au", "8j", 0.1104, 0.3898, 0.2189], ["Au", "8j", 0.1529, 0.1724, 0.3403]], "relaxed_in": "r²SCAN", "starting_structure": "a calculated one from the Alexandria database"}, "values": {"unscreened_plasma_energy_of_free_electrons_eV": 4.22, "least_unscreened_plasma_energy_over_polarisations_eV": 3.67, "polarisation_of_plasmon_and_onset": "in the direction in which the crystal conducts best", "lowest_plasmon_eV": null, "interband_onset_eV": null, "reflectance_percent": {"450 nm": 52, "550 nm": 55, "633 nm": 57, "650 nm": 57}, "permittivity_at_633_nm": {"ε1": -3.4, "ε2": 19}, "interband_ε2": {"0.5 eV": 47, "0.75 eV": 40, "1 eV": 36, "1.25 eV": 31, "1.5 eV": 25, "2 eV": 18, "3 eV": 12, "5 eV": 5.5}, "plasmonic_quality_−ε1/ε2_at_633_nm": 0.18, "colour_CIELAB": {"L*": 79, "a*": 0, "b*": 3, "C*": 3}, "sunlight_absorbed_by_an_opaque_piece_percent": 40, "daylight_through_a_10_nm_film_percent": 25, "width_of_hyperbolic_range_eV": 0.0, "absorption_of_a_small_sphere_in_water_um2_per_um3": {"400 to 700 nm": 18, "700 to 1350 nm": 5.1}, "mean_interband_ε2_from_800_to_2500_nm": 35}, "ground_state": {"method": "r²SCAN", "program": "dft", "energy_above_hull_meV_per_atom": 24, "magnetic_order": "none"}, "notes_on_the_results": {"notes": ["The free electrons' plasma energy is 4.22 eV (4.6 at 39° from c, 4.3 along b and 3.7 at 17° from a). The plasmon is given for light polarised in the direction in which the crystal conducts best. That polarisation's ε₁ first rises through zero at 5.92 eV, but with an ε₂ of 4.3 that is too damped to count as a plasmon. With such a loss a zero counts only if its width is under a fifth of its energy, and this one's width is more than that energy. That polarisation has no plasmon up to 24 eV.", "For light polarised in the direction in which the crystal conducts best, the ε₂ of the transitions between bands is already over 1 at 0.3 eV, the lowest energy that is looked at, so no onset is given.", "At 633 nm, depending on the polarisation, the reflectance runs from 56 to 58%, a contrast of 2 points.", "The absorption of a small sphere of it in water has no strong, clear peak between 0.5 and 5 eV, but rises to 83 μm² per μm³ by 5 eV. The sphere's plasmon needs ε₁ near −3.5 and a small ε₂.", "From 5.88 eV to 6.93 eV, ε₁ is negative for one polarisation and positive for another, and that is the widest of several such stretches. But to count as hyperbolic it has to be larger in size than ε₂ in both, and no such range is 0.05 eV wide. Within that stretch it comes nearest at 6.40 eV, where ε is −0.27 + 3.7i along a and 0.23 + 4.2i perpendicular to the ab plane."]}, "run_times": {"this_property": ["r²SCAN single point with independent-particle optics (13 atoms, 288 k-points, 209 bands, k·p interpolation between the k-points): 1.7 min on 16 vCPUs (AMD EPYC)."]}}